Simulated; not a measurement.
{"reaction": "[TaOF₂(OH)₂(H₂O)]⁻ + HF ⇌ [TaOF₃(OH)(H₂O)]⁻ + H₂O", "what": "Exchange of hydroxide, oxide or water for HF, to give Ta(V) with 3 × fluoride, at a net charge of −1", "ligand": {"name": "fluoride", "as_a_neutral_molecule": "HF", "SMILES_without_its_movable_protons,_and_with_its_donors_numbered": "[F-:1]"}, "about": "An equilibrium in water at 25 °C and infinite dilution, of the sort that decides what wet etches, cleans and polishes dissolve and keep in solution. A complex here has one central atom, and is given in its lowest form found, with whatever number of bound waters that has. Ions and ligands are crossed to fill series, so many of these species would really precipitate, polymerise or react further, or form too slowly to be seen, and none of that is considered.", "series": ["Exchange of hydroxide, oxide or water for HF, to give M(V) with 3 × fluoride, at a net charge of −1", "Exchange of hydroxide, oxide or water for L, with a charge of 0, to give Ta(V) with 3 × L, at a net charge of −1", "Exchange of hydroxide, oxide or water for HF, to give Ta(V) with n × fluoride, at a net charge of −1", "Exchange of hydroxide, oxide or water for HF, to give Ta(V) with 3 × fluoride, at a net charge of q"], "method": {"solvent": "There are two models of the water, both inside a continuum. The fuller one gives each solute 12 explicit outer waters, beyond any that are bound to its centre. The other has no outer waters. The continuum has no hydrogen bonds, and hydrates small or highly charged ions too weakly, so without outer waters a reaction that neutralises charge is often too favourable by many powers of ten.", "structures": "The learned potential OrbMol-v2, with a cheap continuum and corrections from DFT, searched the number of bound waters, the donors, the protons' places, the shape and the conformation. The lowest forms were then relaxed in B3LYP-D4 by PySCF, in C-PCM water with SMD's radii, with def2-SVP on H to F, def2-TZVP on heavier atoms (less the main groups' f functions), and diffuse functions on N, chalcogens and halogens. They were ranked by their free energy in ωB97M-V, the main method, less 8 kJ/mol for each bound water, which is our estimate of its gain from outer waters. The lowest was given outer waters, as were any close second and any likely form with one or two more bound waters, which may last only among outer ones. The lowest of those was then taken, by that method and the potential's vibrations, or by DFT's own where those were in doubt. It's used in every method. The model with no outer waters uses the form from which that cluster was begun, which needn't be its own lowest. Except under its clusters, a species is described below as it is with no outer waters.", "outer_waters": "The learned potential searched about 250 arrangements of the outer waters on that form, and B3LYP-D4 relaxed the whole of the likeliest cluster in which the solute keeps its protons and ligands. Its vibrations are from one-sided differences of DFT's forces, less the potential's estimate of their anharmonic error. A solute X has the chemical potential of X(H₂O)₁₂, less that of (H₂O)₁₂ at a twelfth of the liquid's concentration. One minimum so stands for the liquid's many arrangements. Bound waters may come off as it relaxes, which leaves more than 12 outer ones, and those further ones are subtracted at water's own chemical potential. The solute's conformation isn't searched again among the waters, so it may keep an inner hydrogen bond that they would really open. A free ligand, or an ion with only water's ligands, usually has the mean of two or three independent searches. Any CCSD(T) value with outer waters is ωB97M-V's, plus what CCSD(T) changes in the reaction without them, in which each proton is for this counted as H₃O⁺ less H₂O. There is none if a species has another form among the waters.", "free_energies": "All methods share the terms for nuclear motion: a rigid rotor with B3LYP-D4's unscaled harmonic vibrations, from differences of its forces, with Grimme's free-rotor entropy for modes under about 100 cm⁻¹. Small imaginary wavenumbers, which waters' nearly free turns often give, count as real. The terms include the spin's multiplicity and the symmetry number, which for a complex and its clusters is that of its donors on the nearest ideal polyhedron, halved if it's chiral and its ligand isn't. A linear complex has the whole molecule's, if that is larger. Other forms, conformers and orbital degeneracy aren't counted. Solutes are at 1 mol/L, and water is the pure liquid.", "stand_ins": "So it searched again, with a closed-shell element standing in for the centre, for the forms and outer waters of [TaOF₂(OH)₂(H₂O)]⁻, and for the forms and outer waters of [TaOF₃(OH)(H₂O)]⁻. DFT relaxed both results with the real element, and the second was taken if it was clearly lower or a new form.", "energies": "Final energies are single points by PySCF, in the def2-TZVPD basis with density fitting, in SMD's continuum of water at 25 °C, with SMD18's radii for Br and I and at least 2 Å for each metal. Elements past Kr have def2's scalar-relativistic core potentials, and there is no other relativity, no spin–orbit coupling and no counterpoise correction. The second continuum is C-PCM, with 1.2 times the van der Waals radii (1.32 Å for H, and at least 2.4 Å for metals) and no surface tensions. The values in a vacuum are on the same structures. There most ions with two or more negative charges don't bind their last electrons, which only the basis holds in. CCSD(T) is a composite estimate of its basis limit in a vacuum, with ωB97M-V's solvation energy added: Hartree–Fock in quadruple zeta, MP2's correlation extrapolated from triple and quadruple zeta (both by PySCF), and Psi4's DLPNO-CCSD(T) less its local MP2 in triple zeta, with its normal cut-offs, but for a tight one on pairs and looser ones on triples. The bases are jun-cc-pV(n+d)Z for H, B to F and Al to Cl, cc-pwCVnZ for the d block, and aug-cc-pwCVnZ less its highest diffuse shell for the heavier p block, with core potentials from Cu on. The d block's outer cores and the heavier p block's d shells are correlated, and other cores are frozen. On 14 small reactions of ours, the local approximation was 0.014 eV (0.6% of their mean size) from canonical CCSD(T) on average, and at most 0.04 eV (3%), and bound every complex a little too weakly. The local approximation can err more for a metal's oxo ions than for other species. On seven such reactions it was within 0.04 eV of canonical CCSD(T) for four, and off by 1.0, 2.2 and 2.3 powers of ten for the rest, the last being for HMnO₄'s pKa with no outer waters, which it puts at −2.0 against the canonical −4.3 (about 50% off).", "water": "With outer waters, a water molecule's chemical potential is the step from (H₂O)₁₂ to (H₂O)₁₃, by the means of about 16 searches of each. Without them, it's that of one molecule in the continuum, at 55.34 mol/L.", "properties": "Charges, spins and Wiberg's bond orders are of ωB97M-V's orbitals in SMD, in intrinsic atomic orbitals that are built on the free atoms' Hartree–Fock orbitals. The frontier levels are that calculation's too, where the lowest empty one is often a diffuse state, and the dipole is about the centre of mass.", "tests": "Of 464 species that were searched again with twice the starts, 13 came out over 14 kJ/mol lower with outer waters, which is 2.5 powers of ten in a constant, and 13 as much higher. The largest fall was 25 kJ/mol. Of 925 searches of outer waters on ions that had several, 1 ended over 25 kJ/mol above their middle one, or the lower of two. Such a stray is left out, but wouldn't be noticed in a complex with a ligand, which nearly always has only one. In 189 reactions with no outer waters, ωB97M-V/def2-QZVPPD was 2.9 kJ/mol from the main method on average (4.2% of their free energies' mean size). In 189 reactions with no outer waters, ωB97M-V by Psi4 was 0.9 kJ/mol from the main method on average (1.3% of their free energies' mean size).", "runs": "The runs below include those on rival forms, whose warnings needn't apply to the forms that are used."}, "results": [{"model": "with 12 outer waters", "equation": "[TaOF₂(OH)₂(H₂O)]⁻ + HF ⇌ [TaOF₃(OH)(H₂O)]⁻ + H₂O", "known_error": "We found too few measured constants of this sort to check it. As a rough guide, this is the check of our binding constants. Against 553 binding constants that were measured, or follow from measured constants, ωB97M-V's values with 12 outer waters were 2.5 powers of ten off on average (50% of their mean size), with a mean error of +1.8.", "scatter": "Independent searches of one solute's outer waters scatter by about 6 kJ/mol, which here is a standard deviation of about 1.5 in the value.", "log₁₀ K of exchange": {"ωB97M-V": 6.5, "PBE0-D3(BJ)": 4.8, "r²SCAN-D4": 5.0, "CCSD(T)": 6.4}, "agreement": "The 4 methods agree in sign, and span 1.7, or 26% of ωB97M-V's value. They share the structures and the model of the water, whose errors aren't in that spread."}, {"model": "with no outer waters", "equation": "[TaOF₂(OH)₂(H₂O)]⁻ + HF ⇌ [TaOF₃(OH)(H₂O)]⁻ + H₂O", "known_error": "We found too few measured constants of this sort to check it. As a rough guide, this is the check of our binding constants. Against 553 binding constants that were measured, or follow from measured constants, ωB97M-V's values with no outer waters were 9.3 powers of ten off on average (185% of their mean size), with a mean error of +9.3.", "log₁₀ K of exchange": {"ωB97M-V": 9.8, "PBE0-D3(BJ)": 9.7, "r²SCAN-D4": 10.4, "LC-ωPBE-D3(BJ)": 10.2, "CCSD(T)": 9.7}, "agreement": "The 5 methods agree in sign, and span 0.7, or 7% of ωB97M-V's value. They share the structures and the model of the water, whose errors aren't in that spread.", "in_another_continuum": {"ωB97M-V in C-PCM": 9.9}}], "free_energy's_parts_kJ_per_mol": {"ωB97M-V energy in a vacuum": -72.8, "ωB97M-V SMD solvation": 2.7, "B3LYP-D4 nuclear motion, with spin and symmetry": 14.2, "total with no outer waters": -55.9, "ωB97M-V change to the model with outer waters": 19.1, "total with 12 outer waters": -36.9}, "species": [{"species": "[TaOF₂(OH)₂(H₂O)]⁻", "spin": "singlet", "coordination_number": 6, "shape": "distorted octahedral", "opposite_each_other": ["F and OH", "F and OH", "H₂O and O"], "bonds_to_the_centre": [{"donor": "F", "B3LYP-D4_lengths_Å": [1.994, 1.996], "ωB97M-V_bond_orders": [0.56, 0.57]}, {"donor": "O", "B3LYP-D4_lengths_Å": [1.772], "ωB97M-V_bond_orders": [1.67]}, {"donor": "OH", "B3LYP-D4_lengths_Å": [1.99, 1.99], "ωB97M-V_bond_orders": [0.74, 0.76]}, {"donor": "H₂O", "B3LYP-D4_lengths_Å": [2.44], "ωB97M-V_bond_orders": [0.19]}], "ωB97M-V_charges_e": {"Ta": 1.96, "F, on average": -0.62, "OH, on average": -0.5, "H₂O": 0.12, "O": -0.84}, "most_positive_proton": {"on": "O", "ωB97M-V_charge_e": 0.431, "B3LYP-D4_bond_length_Å": 0.971}, "ωB97M-V_levels_eV": {"highest filled": -10.579, "lowest empty": 0.824}, "ωB97M-V_dipole_D": 9.79, "ωB97M-V_SMD_solvation_energy_kJ_per_mol": -342.7, "CCSD_T1_diagnostic": 0.0185, "B3LYP-D4_zero_point_energy_kJ_per_mol": 145.2, "symmetry_number": 1, "searched": {"relaxations by the learned potential": 528, "constitutions ranked by DFT": 24, "forms that DFT began to relax": 13}, "other_forms": [{"form": "[TaF₂(OH)₄]⁻", "spin": "singlet", "shape": "octahedral", "donors": {"F": 2, "OH": 4}, "free_energy_above_it_with_no_outer_waters_kJ_per_mol": {"ωB97M-V": 0.2, "PBE0-D3(BJ)": 1.8, "r²SCAN-D4": -0.4, "LC-ωPBE-D3(BJ)": -2.5}}, {"form": "[TaOF₂(OH)₂]⁻", "spin": "singlet", "shape": "square pyramidal", "donors": {"F": 2, "OH": 2, "O": 1}, "free_energy_above_it_with_no_outer_waters_kJ_per_mol": {"ωB97M-V": 8.5, "PBE0-D3(BJ)": 2.2, "r²SCAN-D4": 7.9, "LC-ωPBE-D3(BJ)": 4.4}}], "forms_compared_with_outer_waters": {"about": "Each is from its own search, and as DFT left it. Their free energies are by ωB97M-V and B3LYP-D4's vibrations, since the learned potential's were in doubt here.", "forms": [{"form": "[TaOF₂(OH)₂(H₂O)]⁻", "spin": "singlet", "shape": "octahedral", "donors": {"F": 2, "OH": 2, "H₂O": 1, "O": 1}, "free_energy_kJ_per_mol": 0}, {"form": "[TaF₂(OH)₄]⁻", "spin": "singlet", "shape": "octahedral", "donors": {"F": 2, "OH": 4}, "free_energy_kJ_per_mol": 14}]}, "its_clusters_with_outer_waters": [{"hydrogen_bonds_given_to_the_outer_waters": 4, "hydrogen_bonds_taken_from_them": 6, "ωB97M-V_charge_on_them_e": -0.13, "B3LYP-D4_bonds_to_the_centre_Å": {"F": [1.985, 2.004], "O": [1.792], "OH": [1.976, 2.003], "H₂O": [2.321]}, "ωB97M-V_chemical_potential_less_that_with_no_outer_waters_kJ_per_mol": -12.4}]}, {"species": "HF", "spin": "singlet", "most_positive_proton": {"on": "F", "ωB97M-V_charge_e": 0.511, "B3LYP-D4_bond_length_Å": 0.936}, "ωB97M-V_most_negative_donor's_charge_e": -0.51, "ωB97M-V_levels_eV": {"highest filled": -14.327, "lowest empty": 2.126}, "ωB97M-V_dipole_D": 2.17, "ωB97M-V_SMD_solvation_energy_kJ_per_mol": -17.9, "CCSD_T1_diagnostic": 0.01, "B3LYP-D4_zero_point_energy_kJ_per_mol": 23.4, "symmetry_number": 1, "searched": {"relaxations by the learned potential": 88, "constitutions ranked by DFT": 1, "forms that DFT began to relax": 1}, "its_clusters_with_outer_waters": [{"hydrogen_bonds_given_to_the_outer_waters": 1, "hydrogen_bonds_taken_from_them": 2, "ωB97M-V_charge_on_them_e": 0.17, "ωB97M-V_chemical_potential_less_that_with_no_outer_waters_kJ_per_mol": -12.1}, {"hydrogen_bonds_given_to_the_outer_waters": 1, "hydrogen_bonds_taken_from_them": 1, "ωB97M-V_charge_on_them_e": 0.16, "ωB97M-V_chemical_potential_less_that_with_no_outer_waters_kJ_per_mol": -9.1}, {"hydrogen_bonds_given_to_the_outer_waters": 1, "hydrogen_bonds_taken_from_them": 2, "ωB97M-V_charge_on_them_e": 0.17, "ωB97M-V_chemical_potential_less_that_with_no_outer_waters_kJ_per_mol": -8.6}]}, {"species": "[TaOF₃(OH)(H₂O)]⁻", "spin": "singlet", "coordination_number": 6, "shape": "distorted octahedral", "opposite_each_other": ["F and F", "F and OH", "H₂O and O"], "bonds_to_the_centre": [{"donor": "F", "B3LYP-D4_lengths_Å": [1.967, 1.968, 1.983], "ωB97M-V_bond_orders": [0.61, 0.61, 0.58]}, {"donor": "O", "B3LYP-D4_lengths_Å": [1.771], "ωB97M-V_bond_orders": [1.67]}, {"donor": "OH", "B3LYP-D4_lengths_Å": [1.974], "ωB97M-V_bond_orders": [0.8]}, {"donor": "H₂O", "B3LYP-D4_lengths_Å": [2.44], "ωB97M-V_bond_orders": [0.19]}], "ωB97M-V_charges_e": {"Ta": 2.0, "F, on average": -0.6, "OH": -0.48, "H₂O": 0.12, "O": -0.84}, "most_positive_proton": {"on": "O", "ωB97M-V_charge_e": 0.432, "B3LYP-D4_bond_length_Å": 0.971}, "ωB97M-V_levels_eV": {"highest filled": -10.812, "lowest empty": 0.832}, "ωB97M-V_dipole_D": 10.94, "ωB97M-V_SMD_solvation_energy_kJ_per_mol": -327.1, "CCSD_T1_diagnostic": 0.0184, "B3LYP-D4_zero_point_energy_kJ_per_mol": 118.6, "symmetry_number": 1, "searched": {"relaxations by the learned potential": 704, "constitutions ranked by DFT": 20, "forms that DFT began to relax": 17}, "other_forms": [{"form": "[TaF₃(OH)₃]⁻", "spin": "singlet", "shape": "octahedral", "donors": {"F": 3, "OH": 3}, "free_energy_above_it_with_no_outer_waters_kJ_per_mol": {"ωB97M-V": -3.8, "PBE0-D3(BJ)": -1.7, "r²SCAN-D4": -3.0, "LC-ωPBE-D3(BJ)": -6.7}}, {"form": "[TaOF₃(OH)]⁻", "spin": "singlet", "shape": "square pyramidal", "donors": {"F": 3, "OH": 1, "O": 1}, "free_energy_above_it_with_no_outer_waters_kJ_per_mol": {"ωB97M-V": 13.9, "PBE0-D3(BJ)": 7.3, "r²SCAN-D4": 14.3, "LC-ωPBE-D3(BJ)": 9.8}}], "B3LYP-D4_harmonic_wavenumbers_cm⁻¹": "23i 111 137 148 173 191 203 243 245 263 264 341 345 490 512 519 524 576 658 885 1582 3753 3815 3827", "B3LYP-D4_atoms_Å": "Ta 0.000 0.000 0.000; F 0.381 0.075 1.928; F -1.872 -0.346 0.553; F -0.531 -0.805 -1.715; O 1.911 -0.271 -0.414; O 0.112 -2.374 0.553; O -0.095 1.724 -0.392; H 2.312 -1.146 -0.309; H 0.354 -2.974 -0.171; H 0.698 -2.614 1.289", "forms_compared_with_outer_waters": {"about": "Each is from its own search, and as DFT left it. Their free energies are by ωB97M-V and the learned potential's vibrations, and are unsure by about 10 kJ/mol. ", "forms": [{"form": "[TaOF₃(OH)(H₂O)]⁻", "spin": "singlet", "shape": "octahedral", "donors": {"F": 3, "OH": 1, "H₂O": 1, "O": 1}, "free_energy_kJ_per_mol": 0}, {"form": "[TaF₃(OH)₃]⁻", "spin": "singlet", "shape": "octahedral", "donors": {"F": 3, "OH": 3}, "free_energy_kJ_per_mol": 15}, {"form": "[TaF₃(OH)₃(H₂O)]⁻", "spin": "singlet", "shape": "pentagonal bipyramidal", "donors": {"F": 3, "OH": 3, "H₂O": 1}, "free_energy_kJ_per_mol": 32}]}, "its_clusters_with_outer_waters": [{"hydrogen_bonds_given_to_the_outer_waters": 3, "hydrogen_bonds_taken_from_them": 7, "ωB97M-V_charge_on_them_e": -0.16, "B3LYP-D4_bonds_to_the_centre_Å": {"F": [1.967, 1.972, 1.991], "O": [1.783], "OH": [1.971], "H₂O": [2.338]}, "ωB97M-V_chemical_potential_less_that_with_no_outer_waters_kJ_per_mol": -12.3}], "the_first_cluster's_B3LYP-D4_atoms_Å": "Ta 0.000 0.000 0.000; F 0.125 0.188 1.959; F -1.960 0.140 0.322; F -0.531 -0.693 -1.763; O 1.849 -0.673 -0.122; O -0.381 -2.225 0.610; O 0.382 1.677 -0.471; H 2.126 -1.597 0.101; H -0.103 -2.860 -0.096; H 0.172 -2.476 1.400; O -3.783 -1.885 0.763; H -3.128 -1.175 0.612; H -3.243 -2.680 0.886; O 1.331 3.567 1.388; H 0.986 2.930 0.723; H 1.755 2.995 2.053; O 1.359 -2.990 2.545; H 2.049 -3.115 1.860; H 1.747 -2.334 3.171; O 2.870 -3.205 0.210; H 2.207 -3.606 -0.396; H 3.663 -2.997 -0.340; O 1.033 -2.182 -3.475; H 0.347 -1.613 -3.075; H 1.856 -1.671 -3.310; O 3.149 -0.581 -2.513; H 2.639 -0.596 -1.665; H 3.267 0.375 -2.663; O 2.906 2.274 -1.682; H 3.446 1.957 -0.931; H 1.991 2.112 -1.366; O 2.427 1.262 3.038; H 1.578 0.933 2.681; H 3.053 1.164 2.283; O 3.889 0.933 0.692; H 3.197 0.294 0.387; H 4.715 0.426 0.708; O 2.624 -1.225 4.287; H 2.195 -1.151 5.153; H 2.614 -0.310 3.919; O 4.947 -2.388 -1.440; H 5.664 -1.944 -0.962; H 4.443 -1.663 -1.879; O 0.695 -3.872 -1.337; H 0.836 -3.360 -2.175; H 0.359 -4.741 -1.602"}], "run_times": ["a search by a learned potential (OrbMol-v2, with a cheap continuum), with single points by B3LYP-D4 in C-PCM water in PySCF, 4 runs (2 to 13 atoms): 18 to 118 s each on 8 vCPUs (AMD EPYC).", "relaxation of the likeliest forms by B3LYP-D4 in C-PCM water, in PySCF, 3 runs (11 atoms): 54 to 266 s each on 8 vCPUs (AMD EPYC, Intel Xeon).", "a search by a learned potential (OrbMol-v2, with a cheap continuum), with single points and forces by B3LYP-D4 in C-PCM water in PySCF, 2 runs (13 to 14 atoms): 134 to 176 s each on 8 vCPUs (AMD EPYC).", "a search by a learned potential (OrbMol-v2, with a cheap continuum and a closed-shell stand-in for the centre), with single points and forces by B3LYP-D4 in C-PCM water in PySCF, 4 runs (10 to 14 atoms): 84 to 124 s each on 8 vCPUs (AMD EPYC).", "relaxation of the likeliest forms by B3LYP-D4 in C-PCM water, in PySCF, 4 runs (2 to 10 atoms): 16 to 305 s each on 4 vCPUs (AMD EPYC).", "vibrations by B3LYP-D4 in C-PCM water, in PySCF, 8 runs (2 to 11 atoms): 5 to 275 s each on 4 vCPUs (AMD EPYC, Intel Xeon).", "def2-TZVPD single points in PySCF, in four functionals in SMD water, and in ωB97M-V also in C-PCM and a vacuum, 13 runs (2 to 11 atoms): 9 to 423 s each on 4 vCPUs (AMD EPYC).", "a search for forms with more bound waters by a learned potential (OrbMol-v2, with a cheap continuum), with single points by B3LYP-D4 in C-PCM water in PySCF, 2 runs (13 to 14 atoms): 27 to 30 s each on 8 vCPUs (AMD EPYC, Intel Xeon).", "a search of outer waters by a learned potential (OrbMol-v2, with a cheap continuum), 8 runs (38 to 49 atoms): 374 to 1,000 s each on 32 vCPUs (AMD EPYC, Intel Xeon).", "relaxation with outer waters by B3LYP-D4 in C-PCM water, in PySCF, 13 runs (38 to 49 atoms): 313 to 1,249 s each on 16 vCPUs (AMD EPYC, Intel Xeon).", "a search of outer waters by a learned potential (OrbMol-v2, with a cheap continuum), with a closed-shell stand-in for the centre, 5 runs (46 to 49 atoms): 1,054 to 2,075 s each on 32 vCPUs (AMD EPYC).", "def2-TZVPD single points in PySCF, in three functionals in SMD water, 5 runs (46 to 49 atoms): 767 to 1,278 s each on 16 vCPUs (AMD EPYC, Intel Xeon).", "vibrations with outer waters by B3LYP-D4 in C-PCM water, in PySCF, 9 runs (38 to 47 atoms): 856 to 1,585 s each on 32 vCPUs (AMD EPYC, Intel Xeon).", "def2-TZVPD single points in PySCF, in three functionals in SMD water, 3 runs (38 atoms): 551 to 857 s each on 8 vCPUs (AMD EPYC, Intel Xeon)."]}